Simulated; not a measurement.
{"material": "amorphous Hf₇₀Ti₃₀ oxide", "family": "amorphous high-κ oxides", "design": {"base": "Hf", "second": "Ti", "second_percent": 30, "third": null, "third_percent": 0, "fourth": null, "fourth_percent": 0, "nitrogen": 0}, "nominal_atomic_percent": {"Hf": 23.33, "O": 66.67, "Ti": 10.0}, "method": "One cell of this glass, which learned potentials quenched from the melt and DFT then relaxed. One cell's values scatter about the glass's. Springs kept the hot anions from pairing. So fast a quench leaves more disorder than a real glass has, and the composition may really crystallise or unmix. VASP then calculated the cells in r²SCAN+rVV10 at one k-point, without spin. A cell counts as relaxed if no force is over 0.15 eV/Å. A learned potential proposes how the ions follow a strain or a field, and directions in which it slides are pinned. That can leave one cell's modulus a fifth too high. The moduli are Voigt's averages, an upper bound. Neighbours are counted within 1.32 times the cation's usual distance to its three nearest anions, and their means are over the cations. The mean bond length averages each kind of bond's median. The formation energy is from the elements' crystals and molecules, whose runs had their own cutoff and k-meshes, with no correction. The electrons' responses are plain r²SCAN's. The spectrum is of independent electrons on a finer mesh, with the empty bands raised by HSE06's shift. Tauc's line is fitted where α is 30,000 to 200,000 per cm, and no gap is given where it ends well below the cells' lowest transitions. The index is at 633 nm, from ε∞ in a finite field, with that spectrum's dispersion.", "check_against_measurements": {"summary": "Against measurements on dense films and bulk glasses of oxides and oxynitrides, this method's mean error, and its root-mean-square error in a change, were: density 1% low and 5% (45 cases); Young's modulus 18% low and 21% (29 cases); index 1% high and 3% (34 cases); dielectric constant κ 3% low and 37% (76 cases); Tauc gap 13% low and 23% (31 cases, and 1 with no value). Over amorphous materials of all sorts, they were 1% high and 2% for 50 bond lengths, and 1% high and 13% for 53 coordination numbers. No formation energy or thermal conductivity was compared.", "properties": {"density": {"bar": "met", "least_change_taken_as_resolved": "12%"}, "Young's modulus": {"bar": "missed, with an error in a change of 21% (23% among films), against a bar of 11% and 64% for predicting no change", "least_change_taken_as_resolved": "26%"}, "refractive index": {"bar": "missed, with an error in a change of 4.1% among films, against a bar of 3.5% and 19% for predicting no change", "least_change_taken_as_resolved": "7%"}, "dielectric constant κ": {"bar": "missed, with an error in a change of 37% (45% among films), against a bar of 15% and 90% for predicting no change", "least_change_taken_as_resolved": "57%"}, "Tauc gap": {"bar": "missed, with an error in a change of 23%, against a bar of 9% and 39% for predicting no change", "least_change_taken_as_resolved": "26%"}, "mean bond length": {"bar": "missed, with an error in a change of 2.7% among films, against a bar of 2% and 22% for predicting no change", "least_change_taken_as_resolved": "4%"}, "mean coordination number": {"bar": "missed, with an error in a change of 13% (15% among films), against a bar of 10% and 69% for predicting no change", "least_change_taken_as_resolved": "17%"}}}, "atoms_in_the_cell": {"Hf": 24, "O": 68, "Ti": 10}, "density_g_per_cm3": 7.585, "youngs_modulus_gpa": 106.414, "mean_coordination": 5.971, "mean_bond_length_angstrom": 2.058, "formation_energy_ev_per_atom": -3.597, "static_dielectric_constant": 18.95, "refractive_index": 2.122, "tauc_gap_ev": 4.515, "bulk_modulus_gpa": 120.568, "shear_modulus_gpa": 39.328, "electronic_dielectric_constant": 4.341, "hse06_gap_between_levels_at_gamma_ev": 4.326, "failures": [], "structure_from_the_learned_potential": {"cubic_cell_side_angstrom": 10.882, "positions_angstrom": {"Hf": [[6.387, 7.938, 9.656], [0.079, 0.156, 1.229], [1.47, 8.203, 2.843], [7.07, 10.047, 6.44], [9.429, 8.083, 1.218], [4.131, 10.397, 7.928], [6.272, 9.592, 1.665], [8.607, 4.861, 9.689], [9.937, 0.781, 6.615], [2.966, 0.644, 10.754], [4.022, 6.694, 0.827], [1.445, 8.758, 9.981], [0.635, 5.68, 0.092], [9.137, 4.627, 2.208], [8.284, 6.958, 7.103], [6.067, 2.086, 8.91], [5.637, 4.745, 3.824], [4.822, 1.676, 1.958], [2.234, 4.416, 2.426], [4.244, 9.844, 4.533], [10.741, 6.087, 4.81], [4.591, 6.95, 6.007], [7.249, 1.67, 4.228], [3.048, 4.117, 6.809]], "O": [[0.169, 10.049, 6.48], [2.014, 9.912, 3.967], [8.863, 4.912, 7.641], [9.245, 0.815, 0.439], [6.898, 0.67, 2.285], [0.615, 7.522, 0.978], [7.761, 9.158, 10.811], [8.653, 5.894, 5.27], [6.772, 4.09, 9.276], [3.675, 5.937, 7.63], [3.767, 0.795, 3.579], [5.646, 7.957, 0.708], [10.351, 7.064, 6.824], [1.968, 3.303, 8.324], [0.324, 4.293, 1.536], [2.916, 7.632, 10.373], [1.03, 1.466, 10.634], [1.306, 5.294, 6.244], [2.385, 10.321, 9.125], [9.362, 6.041, 0.51], [0.556, 7.978, 4.699], [0.748, 1.492, 5.495], [1.485, 6.031, 3.336], [9.368, 2.529, 5.446], [5.937, 0.421, 7.637], [8.419, 0.259, 5.336], [7.85, 8.391, 2.475], [10.318, 4.283, 3.904], [1.828, 10.022, 0.791], [9.623, 6.689, 3.021], [5.953, 0.254, 4.946], [3.247, 7.829, 2.197], [4.644, 10.786, 0.941], [6.273, 6.182, 7.217], [1.937, 8.26, 7.428], [7.899, 8.293, 5.442], [8.385, 2.676, 2.731], [4.235, 5.075, 2.371], [10.823, 1.342, 2.792], [2.991, 10.678, 6.156], [7.301, 0.888, 10.033], [6.011, 6.685, 4.529], [8.767, 10.65, 8.006], [5.175, 9.056, 6.302], [10.507, 9.386, 2.321], [7.356, 8.615, 7.927], [0.572, 6.882, 9.276], [4.703, 3.537, 7.988], [4.237, 1.157, 9.27], [5.432, 9.045, 3.259], [5.624, 2.763, 3.385], [10.29, 9.508, 10.489], [4.887, 8.973, 8.989], [6.025, 2.481, 0.467], [3.504, 2.41, 5.888], [4.16, 5.045, 5.236], [7.608, 2.414, 7.499], [10.365, 1.909, 8.217], [7.342, 5.4, 2.824], [3.232, 8.029, 5.077], [8.031, 6.699, 9.25], [8.516, 3.605, 0.453], [10.629, 4.311, 9.694], [6.909, 3.595, 5.191], [3.145, 2.288, 1.155], [2.512, 5.2, 0.513], [1.87, 2.951, 3.803], [5.254, 6.176, 9.973]], "Ti": [[1.53, 9.234, 5.72], [7.739, 1.98, 0.951], [10.879, 2.513, 4.107], [8.241, 3.642, 6.427], [8.681, 10.54, 9.821], [0.61, 2.705, 9.277], [2.571, 1.382, 4.871], [7.789, 7.124, 3.963], [1.089, 6.702, 7.54], [5.397, 5.168, 8.49]]}}, "structure_relaxed_by_dft": {"cubic_cell_side_angstrom": 10.86, "positions_angstrom": {"Hf": [[6.373, 7.894, 9.632], [0.072, 0.15, 1.207], [1.465, 8.18, 2.808], [7.062, 10.025, 6.427], [9.401, 8.057, 1.211], [4.109, 10.36, 7.913], [6.262, 9.577, 1.654], [8.598, 4.836, 9.666], [9.916, 0.781, 6.586], [2.956, 0.637, 10.742], [4.012, 6.668, 0.828], [1.428, 8.727, 9.939], [0.632, 5.661, 0.092], [9.116, 4.62, 2.196], [8.29, 6.966, 7.102], [6.036, 2.063, 8.867], [5.634, 4.747, 3.815], [4.803, 1.679, 1.978], [2.241, 4.378, 2.395], [4.246, 9.825, 4.521], [10.737, 6.078, 4.796], [4.594, 6.945, 6.013], [7.243, 1.68, 4.236], [3.051, 4.113, 6.777]], "O": [[0.17, 10.026, 6.486], [2.021, 9.878, 3.954], [8.849, 4.913, 7.617], [9.209, 0.786, 0.42], [6.875, 0.676, 2.3], [0.604, 7.5, 0.964], [7.732, 9.114, 10.81], [8.653, 5.918, 5.26], [6.766, 4.061, 9.24], [3.662, 5.924, 7.62], [3.747, 0.79, 3.576], [5.614, 7.951, 0.694], [10.348, 7.054, 6.811], [1.982, 3.323, 8.311], [0.319, 4.274, 1.539], [2.893, 7.597, 10.353], [1.02, 1.453, 10.6], [1.31, 5.28, 6.219], [2.39, 10.3, 9.117], [9.341, 6.015, 0.505], [0.549, 7.97, 4.673], [0.735, 1.494, 5.471], [1.479, 6.011, 3.311], [9.318, 2.497, 5.392], [5.912, 0.409, 7.625], [8.405, 0.238, 5.314], [7.834, 8.38, 2.476], [10.279, 4.28, 3.905], [1.819, 9.986, 0.79], [9.605, 6.675, 3.002], [5.939, 0.265, 4.943], [3.255, 7.818, 2.203], [4.625, 10.77, 0.948], [6.254, 6.238, 7.263], [1.922, 8.26, 7.456], [7.873, 8.288, 5.451], [8.358, 2.683, 2.722], [4.228, 5.06, 2.359], [10.819, 1.352, 2.759], [2.983, 10.659, 6.142], [7.259, 0.882, 10.021], [6.008, 6.675, 4.546], [8.765, 10.684, 7.996], [5.179, 9.034, 6.287], [10.477, 9.369, 2.302], [7.408, 8.644, 7.962], [0.554, 6.855, 9.258], [4.699, 3.52, 7.955], [4.221, 1.153, 9.259], [5.438, 9.023, 3.255], [5.608, 2.761, 3.414], [10.259, 9.466, 10.449], [4.869, 8.906, 8.939], [6.007, 2.489, 0.496], [3.521, 2.394, 5.887], [4.16, 5.042, 5.231], [7.597, 2.379, 7.456], [10.357, 1.986, 8.134], [7.322, 5.411, 2.81], [3.214, 8.023, 5.109], [8.031, 6.682, 9.246], [8.509, 3.583, 0.441], [10.611, 4.3, 9.666], [6.906, 3.64, 5.189], [3.115, 2.3, 1.19], [2.507, 5.169, 0.491], [1.866, 2.963, 3.817], [5.244, 6.126, 9.985]], "Ti": [[1.525, 9.209, 5.695], [7.716, 1.969, 0.948], [10.852, 2.518, 4.081], [8.24, 3.633, 6.414], [8.63, 10.49, 9.795], [0.62, 2.708, 9.247], [2.566, 1.384, 4.873], [7.775, 7.12, 3.953], [1.1, 6.684, 7.534], [5.389, 5.143, 8.487]]}}, "run_times": ["melt and quench on the learned potential PET-MAD-S 1.6 (with VASP's single points, to correct its pressure), 6 runs (99 to 102 atoms): 6,252 to 10,474 s each on 4 vCPUs (AMD EPYC, Intel Xeon).", "r²SCAN+rVV10 relaxation in VASP, 6 runs (99 to 102 atoms): 372 to 6,483 s each on 16 vCPUs (AMD EPYC, Intel Xeon).", "r²SCAN response to a field in VASP, 4 runs (99 to 102 atoms): 925 to 2,317 s each on 16 vCPUs (AMD EPYC, Intel Xeon).", "r²SCAN+rVV10 force constants in VASP, 4 runs (99 to 102 atoms): 804 to 1,888 s each on 16 vCPUs (AMD EPYC, Intel Xeon).", "r²SCAN+rVV10 elastic constants in VASP, 6 runs (99 to 102 atoms): 1,114 to 3,709 s each on 16 vCPUs (AMD EPYC, Intel Xeon).", "HSE06 levels in VASP, 4 runs (99 to 102 atoms): 172 to 337 s each on 16 vCPUs (AMD EPYC, Intel Xeon).", "r²SCAN optical spectrum in VASP, 4 runs (99 to 102 atoms): 624 to 824 s each on 16 vCPUs (AMD EPYC, Intel Xeon)."]}